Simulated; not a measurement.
{"formula": "Ba2Cu2Al", "space_group": "Immm", "property": "electric field gradients and quadrupole couplings", "method": {"name": "r²SCAN", "program": "dft", "known_error": "In our tests on 74 crystals, 83 quadrupole couplings of various elements lay typically 10% from the measured ones, and within 25% four times in five, though small ones can be far off."}, "notes": ["The gradients are for atoms at rest. Vzz is the tensor's principal value of largest size. A coupling is the size of eQVzz/h, for the isotope's tabulated quadrupole moment Q (Stone, IAEA, INDC(NDS)-0833, 2021)."], "caution": "Some of these results are doubtful; see the notes after them.", "values": {"sites": {"Ba": {"Vzz_1e21_V_per_m2": -2.45, "asymmetry": 0.53, "isotope": "137Ba", "quadrupole_coupling_size_MHz": 14.0, "highest_NQR_line_MHz": 7.32}, "Cu": {"Vzz_1e21_V_per_m2": 3.55, "asymmetry": 0.65, "Vzz_axis": "along c", "isotope": "63Cu", "quadrupole_coupling_size_MHz": 18.9, "highest_NQR_line_MHz": 10.1}, "Al": {"Vzz_1e21_V_per_m2": 1.53, "asymmetry": 0.83, "isotope": "27Al", "quadrupole_coupling_size_MHz": 5.43, "highest_NQR_line_MHz": 1.48}}}, "structure": {"cell": {"a": 4.402, "b": 6.38, "c": 10.075}, "sites": [["Ba", "4i", 0, 0, 0.3192], ["Cu", "4g", 0, 0.1901, 0], ["Al", "2b", 0, 0.5, 0.5]], "relaxed_in": "r²SCAN", "starting_structure": "a calculated one from the Alexandria database"}, "ground_state": {"method": "r²SCAN", "program": "dft", "energy_above_hull_meV_per_atom": 66, "magnetic_order": "none"}, "notes_on_the_results": {"notes": ["By Löwdin's projections, Cu's d orbitals hold 9.77 electrons, and dxy + dx²−y² − (dxz + dyz)/2 − dz² is −0.02, with z along the axis of Vzz. These counts move charge from anions to cations, so they compare only between sites with like neighbours, and to about 0.03 electron. A positive imbalance makes Vzz more positive, but uneven p orbitals, which aren't counted, often outweigh it.", "At Ba and Al, a coarser mesh of k-points may change the gradient by up to a quarter, or by 0.04 × 10²¹ V/m² where it is small.", "Where the asymmetry is near 1, Vzz's sign and axis say little.", "The remaining notes are on the crystal's structure and ground state.", "Another structure of this formula, one from Alexandria in space group R-3m, lies 61 meV per atom below the crystal."]}, "run_times": {"this_property": ["r²SCAN single point with electric field gradients (5 atoms, 3,000 k-points): 14 s on 16 vCPUs (Intel Xeon).", "r²SCAN single point with electric field gradients (5 atoms, 1,536 k-points): 41 s on 4 vCPUs (Intel Xeon).", "r²SCAN single point (5 atoms, 648 k-points): 35 s on 4 vCPUs (Intel Xeon).", "Together these used 8.8 vCPU-minutes."]}}